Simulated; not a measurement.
{"material": "amorphous In₃₈Ga₃₆Zn₂₆ oxide", "family": "amorphous oxide semiconductors", "design": {"base": "In", "second": "Zn", "second_percent": 26, "third": "Ga", "third_percent": 36, "fourth": null, "fourth_percent": 0}, "nominal_atomic_percent": {"Ga": 15.19, "In": 16.03, "O": 57.81, "Zn": 10.97}, "method": "The learned potential PET-MAD-S 1.6 cooled 6 melts of about 100 atoms (starting temperature 3100 to 3700 K) at 68 to 240 K/ps, with its pressure corrected to DFT's, to 45% of their starting temperature, and then to 300 K in a few ps. r²SCAN+rVV10 then relaxed each glass's atoms and volume at 0 K. Springs kept the hot anions from pairing. So fast a quench leaves more disorder than a real glass has, and the composition may really crystallise or unmix. VASP then calculated the cells in r²SCAN+rVV10 at one k-point, without spin. A cell counts as relaxed if no force is over 0.15 eV/Å. A learned potential proposes how the ions follow a strain or a field, and directions in which it slides are pinned. That can leave one cell's modulus a fifth too high. The moduli are Voigt's averages, an upper bound. Neighbours are counted within 1.32 times the cation's usual distance to its three nearest anions, and their means are over the cations. The mean bond length averages each kind of bond's median. The formation energy is from the elements' crystals and molecules, whose runs had their own cutoff and k-meshes, with no correction. The electrons' responses are plain r²SCAN's. ε∞ is from our DFT code, by perturbation theory on a 3×3×3 mesh, with the cells as VASP had relaxed them. The ions' part of κ is VASP's, with Born charges from a finite field at one k-point. The spectrum is VASP's, of independent electrons on a 3×3×3 mesh, with the empty bands raised by HSE06's shift. Tauc's line is fitted where α is 30,000 to 200,000 per cm, and no gap is given where it ends well below the cells' lowest transitions. The index is at 633 nm, from our DFT code's ε∞, with that spectrum's dispersion.", "check_against_measurements": {"summary": "Against measurements on dense films and bulk glasses of oxides and oxynitrides, this method's mean error, and its root-mean-square error in a change, were: density 1% low and 5% (45 cases); Young's modulus 18% low and 21% (29 cases); index 1% high and 3% (34 cases); dielectric constant κ 3% low and 37% (76 cases); Tauc gap 13% low and 23% (31 cases, and 1 with no value). Over amorphous materials of all sorts, they were 1% high and 2% for 50 bond lengths, and 1% high and 13% for 53 coordination numbers. No formation energy or thermal conductivity was compared. Those cases had ε∞ from VASP's finite field at one k-point, so the index and κ with our DFT code's ε∞ haven't been compared with measurements.", "properties": {"density": {"bar": "met", "least_change_taken_as_resolved": "12%"}, "Young's modulus": {"bar": "missed, with an error in a change of 21% (23% among films), against a bar of 11% and 64% for predicting no change", "least_change_taken_as_resolved": "26%"}, "refractive index": {"bar": "missed, with an error in a change of 4.1% among films, against a bar of 3.5% and 19% for predicting no change", "least_change_taken_as_resolved": "7%"}, "dielectric constant κ": {"bar": "missed, with an error in a change of 37% (45% among films), against a bar of 15% and 90% for predicting no change", "least_change_taken_as_resolved": "57%"}, "mean bond length": {"bar": "missed, with an error in a change of 2.7% among films, against a bar of 2% and 22% for predicting no change", "least_change_taken_as_resolved": "4%"}, "mean coordination number": {"bar": "missed, with an error in a change of 13% (15% among films), against a bar of 10% and 69% for predicting no change", "least_change_taken_as_resolved": "17%"}}}, "density_g_per_cm3": {"mean": 6.082, "standard_error": 0.025, "cells": 6}, "youngs_modulus_gpa": {"mean": 104.571, "standard_error": 4.291, "cells": 6}, "refractive_index": {"mean": 2.101, "standard_error": 0.005, "cells": 4}, "static_dielectric_constant": {"mean": 15.476, "standard_error": 0.822, "cells": 4}, "mean_coordination": {"mean": 4.866, "standard_error": 0.06, "cells": 6}, "mean_bond_length_angstrom": {"mean": 2.029, "standard_error": 0.004, "cells": 6}, "formation_energy_ev_per_atom": {"mean": -1.809, "standard_error": 0.005, "cells": 6}, "reuss_lower_bound_on_youngs_modulus_gpa": 92.293, "neighbours": {"Ga": {"O": {"number": 4.44, "median_distance_angstrom": 1.886}}, "In": {"O": {"number": 5.608, "median_distance_angstrom": 2.152}}, "O": {"Ga": {"number": 1.161, "median_distance_angstrom": 1.886}, "In": {"number": 1.563, "median_distance_angstrom": 2.152}, "Zn": {"number": 0.828, "median_distance_angstrom": 1.997}}, "Zn": {"O": {"number": 4.364, "median_distance_angstrom": 1.997}}}, "notes_on_the_results": {"remarks": ["1 of the 6 melts showed Bragg peaks at first, and ended amorphous only when cooled again, faster.", "HSE06's highest filled and lowest empty levels at Γ, which may be a defect's, lie 2.41, 2.49, 2.49, 2.19 eV apart in the cells. It puts the six levels on each side of the gap 1.18 eV further apart, on average, than r²SCAN does.", "No Tauc gap is given, since the fitted line ends below the cells' lowest transitions.", "The cells' own indices are 2.096, 2.101, 2.092, 2.117, and those cells' mean density is 6.116 g/cm³."]}, "run_times": ["r²SCAN response to a field in our DFT code, 4 runs (97 to 102 atoms): 27 to 36 s each on one H100."]}